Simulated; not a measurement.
{"formula": "Sb4Te3Se3", "space_group": "Cm", "property": "Seebeck coefficient against doping and temperature", "of": {"carriers": "electrons"}, "method": {"name": "Boltzmann equation at a constant relaxation time, on HSE06's bands with spin–orbit coupling, as our own script fitted them to its levels and r²SCAN's", "program": "The DFT code and BoltzTraP2 26.3.1", "known_error": "In our tests on five undoped semimetals at 300 K, it had the wrong sign in two, and missed the measured coefficients by 8 to 79 μV/K, while it gave another, Fe₂VAl, a false gap of about 1 eV. In later tests with the DFT code on ScAs and WSi₂, whose bands overlap by over 1 eV, it had the right signs, and missed their small coefficients by up to 7 μV/K. In our tests on 16 doped crystals with gaps under 1 eV in r²SCAN, it missed 66 measured coefficients by 20 μV/K in the median, and nine in ten by under 70."}, "notes": ["BoltzTraP2 interpolated the bands from 435 k-points that symmetry leaves distinct, and misses further points near the edges by about 3 meV.", "Each mass is that of one parabolic band with as many electrons and the same conductivity or Seebeck coefficient. Those are of the electrons alone, and count the undoped crystal's own among them.", "The values without an axis are for grains of all orientations side by side. In so low a symmetry the axes are the conductivity's principal ones, which are found anew at each doping and temperature.", "While one sign of carrier conducts, the coefficient depends on how the relaxation time changes with energy, and not on its length. The second set of values has scattering in proportion to the density of states, which in doped crystals missed measurements by more, nearly always falling short, and sometimes had the wrong sign.", "Doping only moves the Fermi level in the static crystal's bands, which is crude at 10²¹ per cm³. Phonon drag and polarons are left out, and whether the crystal can be so doped or so heated isn't calculated.", "The remaining notes are on the crystal's structure and ground state.", "Without spin–orbit coupling, a narrow gap in r²SCAN+rVV10 of a compound of Sb, Te, Hg or Tl can be too wide as well as too narrow.", "With spin–orbit coupling a gap in r²SCAN+rVV10 is usually too narrow, so it needn't be nearer the real one than the gap without."], "caution": "Some of these results are doubtful; see the notes after them.", "structure": {"cell": {"a": 20.249, "b": 4.159, "c": 7.199, "beta": 96.97}, "sites": [["Sb", "2a", 0, 0, 0], ["Sb", "2a", 0.18, 0, 0.3885], ["Sb", "2a", 0.4971, 0, 0.4998], ["Sb", "2a", 0.6774, 0, 0.8991], ["Te", "2a", 0.4119, 0, 0.807], ["Te", "2a", 0.7654, 0, 0.5897], ["Te", "2a", 0.9111, 0, 0.3008], ["Se", "2a", 0.0897, 0, 0.6987], ["Se", "2a", 0.253, 0, 0.088], ["Se", "2a", 0.5885, 0, 0.1969]], "relaxed_in": "r²SCAN+rVV10", "starting_structure": "a calculated one from the Materials Project"}, "values": {"net_doping_per_cm3": [1e+18, 1e+19, 1e+20, 1e+21], "seebeck_coefficient_microvolt_per_K": {"300 K": [-139, -83, -48, null], "600 K": [-39, -150, -93, null], "900 K": [9, -108, -140, null]}, "seebeck_coefficient_with_scattering_by_density_of_states_microvolt_per_K": {"300 K": [-82, -14, 0, null], "600 K": [-12, -38, -4, null], "900 K": [-10, -26, -10, null]}, "seebeck_coefficient_by_axis_microvolt_per_K": {"best conducting": {"300 K": [-144, -88, -50, null], "600 K": [-54, -158, -94, null], "900 K": [-16, -125, -136, null]}, "second": {"300 K": [-152, -87, -49, null], "600 K": [-71, -159, -92, null], "900 K": [-26, -132, -136, null]}, "third": {"300 K": [-96, -54, -17, null], "600 K": [71, -85, -92, null], "900 K": [160, 34, -184, null]}}, "conductivity_over_relaxation_time_1e18_per_ohm_m_s": {"300 K": [0.31, 1.7, 9.9, null], "600 K": [0.69, 1.6, 9.5, null], "900 K": [1.7, 2.0, 8.8, null]}, "conductivity_over_relaxation_time_by_axis_1e18_per_ohm_m_s": {"best conducting": {"300 K": [0.39, 2.2, 14, null], "600 K": [0.89, 2.1, 14, null], "900 K": [2.2, 2.7, 13, null]}, "second": {"300 K": [0.38, 2.2, 14, null], "600 K": [0.82, 2.1, 13, null], "900 K": [2.0, 2.5, 12, null]}, "third": {"300 K": [0.15, 0.59, 1.7, null], "600 K": [0.35, 0.51, 1.7, null], "900 K": [0.81, 0.73, 2.0, null]}}, "undoped_seebeck_coefficient_microvolt_per_K": {"300 K": -7, "600 K": 10, "900 K": 26}, "undoped_seebeck_coefficient_with_scattering_by_density_of_states_microvolt_per_K": {"300 K": 12, "600 K": 3, "900 K": -8}, "undoped_seebeck_coefficient_by_axis_microvolt_per_K": {"best conducting": {"300 K": -16, "600 K": -4, "900 K": 1}, "second": {"300 K": -35, "600 K": -23, "900 K": -10}, "third": {"300 K": 59, "600 K": 110, "900 K": 173}}, "undoped_conductivity_over_relaxation_time_1e18_per_ohm_m_s": {"300 K": 0.19, "600 K": 0.67, "900 K": 1.7}, "undoped_conductivity_over_relaxation_time_by_axis_1e18_per_ohm_m_s": {"best conducting": {"300 K": 0.24, "600 K": 0.86, "900 K": 2.1}, "second": {"300 K": 0.21, "600 K": 0.78, "900 K": 2.0}, "third": {"300 K": 0.12, "600 K": 0.38, "900 K": 0.83}}, "undoped_carriers_of_each_sign_per_cm3": {"300 K": 3.3e+17, "600 K": 1.9e+18, "900 K": 6.8e+18}, "fermi_level_above_the_conduction_band_bottom_eV": {"300 K": [0.01, 0.12, 0.33, null], "600 K": [-0.01, 0.08, 0.31, null], "900 K": [-0.01, 0.05, 0.27, null]}, "conductivity_mass_in_electron_masses": {"300 K": [0.11, 0.17, 0.28, null], "600 K": [0.16, 0.19, 0.3, null], "900 K": [0.22, 0.23, 0.32, null]}, "seebeck_mass_in_electron_masses": {"300 K": [0.091, 0.14, 0.35, null], "600 K": [0.14, 0.17, 0.36, null], "900 K": [0.22, 0.24, 0.41, null]}, "highest_power_factor_over_relaxation_time_1e10_W_per_m_K2_s": {"300 K": 2.6, "600 K": 15, "900 K": 33}, "doping_at_that_power_factor_per_cm3": {"300 K": 3e+20, "600 K": 4e+20, "900 K": 5e+20}, "seebeck_coefficient_at_that_power_factor_microvolt_per_K": {"300 K": -33, "600 K": -75, "900 K": -105}, "with_a_coefficient_of_at_least_100_microvolt_per_K": {"highest_power_factor_over_relaxation_time_1e10_W_per_m_K2_s": {"300 K": 0.97, "600 K": 7.7}, "doping_at_that_power_factor_per_cm3": {"300 K": 5e+18, "600 K": 8e+19}, "seebeck_coefficient_at_that_power_factor_microvolt_per_K": {"300 K": -101, "600 K": -100}}, "gap_of_these_bands_eV": 0.06}, "ground_state": {"method": "r²SCAN+rVV10", "program": "dft", "energy_above_hull_meV_per_atom": 3, "magnetic_order": "none"}, "notes_on_the_results": {"notes": ["The bands are r²SCAN's, corrected by a fit to HSE06's own levels at 36 k-points. Near the edges the fit misses a point that is left out of it by about 5 meV, on average.", "The bands have a gap of 0.06 eV, against a gap of 0.03 eV in r²SCAN with spin–orbit coupling. A narrow gap or an overlap can change much with the method, and these results with it. HSE06 was made self-consistent on a thin k-mesh, which can widen a narrow gap by about 0.05 eV.", "Within 0.3 eV of their bottom, the conduction bands have minima at a point near k = (0, 0.02, 0) (one valley, with one spin). Here k is in the reciprocal axes of the conventional cell. Valleys with a barrier of under 15 meV between them count as one. Where the coupling parts the spins, a valley that is named for a point may lie beside it.", "The undoped crystal's own electrons and holes change the coefficient by 10 μV/K or more up to 10¹⁸ per cm³ at 300 K, up to 10¹⁹ at 600 K and up to 10¹⁹ at 900 K, and the second set's often at heavier doping and lower temperature too. Those values, of which some even have their sign reversed, hang on the gap, and on giving electrons and holes the same relaxation time.", "The undoped values hang on the gap, and the coefficient above all on the assumption that electrons and holes have the same relaxation time. At 300 and 900 K the two sets disagree even in its sign, so the bands alone don't settle it.", "A null Seebeck coefficient at one doping is where the Fermi level would lie over 0.5 eV beyond the gap, which wasn't calculated.", "The highest power factor is sought among the dopings of 10¹⁷ to 10²¹ per cm³ that give the coefficient the carriers' own sign, and leave the Fermi level within 0.5 eV of the gap. At 300, 600 and 900 K it is still rising at one of those limits. At 300 and 600 K its coefficient is under 100 μV/K in size, so the carriers' own conduction of heat would leave a poor thermoelectric."]}, "run_times": {"this_property": ["r²SCAN single point, 2 runs (10 atoms): 26 s (36 k-points) and 31 s (144 k-points) on 4 vCPUs.", "r²SCAN single point with band energies, 2 runs (10 atoms, 100 k-points): 3 s (bands at 5 k-points) and 3 s (bands at 127 k-points) on one H100 GPU.", "r²SCAN single point with band energies (10 atoms, 100 k-points, bands at 5 k-points): 18 s on 4 vCPUs (AMD EPYC 9R45).", "r²SCAN+SOC single point with band energies, 10 runs (10 atoms, 80 k-points): from 18 s (bands at 10 k-points) to 96 s (bands at 67 k-points) on 16 vCPUs, summing to 8.0 min.", "Gaussian-process model of a hybrid's correction to the bands, 3 runs: 3 to 4 s each on 4 vCPUs (AMD EPYC), summing to 10 s.", "HSE06+SOC single point with band energies, 3 runs (10 atoms, 15 k-points, light settings): from 2.1 min to 2.6 min (both of those: bands at 9 k-points) on 32 vCPUs (AMD EPYC), summing to 6.9 min.", "BoltzTraP2, band interpolation and Boltzmann transport (10 atoms, 16 bands, 435 irreducible k-points): 27 s on 4 vCPUs (AMD EPYC).", "BoltzTraP2, band interpolation and search for valleys (10 atoms, 16 bands, 435 irreducible k-points): 17 s on 4 vCPUs (AMD EPYC).", "Together these used 6.0 vCPU-hours and 6 s of an H100."]}}